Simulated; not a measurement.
{"formula": "Zr2FePtBi2", "space_group": "I-42d", "property": "spin–orbit splittings at the band edges", "method": {"name": "r²SCAN with spin–orbit coupling", "program": "dft", "known_error": "In our tests on 11 semiconductors with no atom heavier than tellurium, r²SCAN's split-off energies were typically 5% under the measured ones (in Carrier and Wei, arXiv:cond-mat/0403409), while its gaps are usually too narrow, and its spin splittings have had only one test against measurement (Sakano et al., arXiv:1205.3005)."}, "notes": ["The bands, and so the gap, were made self-consistent with spin–orbit coupling, with no atom moved.", "Coordinates of k are in the reciprocal axes of the conventional cell.", "The remaining notes are on the crystal's structure and ground state.", "r²SCAN puts the magnetic metals Cr, Fe and Co too low in energy beside many of their compounds, so one that has been made can seem unstable, most of all where that element is among its competing phases."], "caution": "The crystal's structure or ground state is in some doubt; see the notes after the results.", "values": {"r²SCAN_gap_without_the_coupling_eV": 0.92, "r²SCAN_gap_with_the_coupling_eV": 0.93, "valence_top_at": "zone-boundary point k = (0.5, 0.5, 0)", "conduction_bottom_at": "Γ", "valence_spin_splitting_meV": 0, "conduction_spin_splitting_meV": 0, "conduction_spin_splitting_coefficient_α_eV_Å": "under 0.05"}, "structure": {"cell": {"a": 6.374, "c": 12.62}, "sites": [["Zr", "8d", 0.2437, 0.25, 0.125], ["Fe", "4a", 0, 0, 0], ["Pt", "4b", 0, 0, 0.5], ["Bi", "8d", 0.7707, 0.25, 0.125]], "relaxed_in": "r²SCAN", "starting_structure": "a calculated one from the Open Quantum Materials Database"}, "ground_state": {"method": "r²SCAN", "program": "dft", "energy_above_hull_meV_per_atom": 71, "magnetic_order": "none"}, "notes_on_the_results": {"notes": ["Without the coupling, neither edge is a threefold level that lies clear of the other bands, so no split-off energy is given.", "Spins at the valence edge: the band's two branches lie within 1 meV of each other. At the zone-boundary point k = (0.5, 0.5, 0) the level is fourfold, or nearly, so no one linear coefficient describes it.", "Spins at the conduction edge: the band's two branches lie within 1 meV of each other. Near Γ they have no splitting that is linear in k, or one with a coefficient under 0.05 eV Å. The fit gives about 0.043, which is too small to be resolved here.", "The remaining notes are on the crystal's structure and ground state.", "Spin–orbit coupling narrows the gap in r²SCAN little, if at all. In our tests on such compounds of Pb, Bi or Po, that gap was typically 20 to 30% narrower than HSE06's, which may itself be too wide."]}, "run_times": {"this_property": ["r²SCAN+SOC single point with band energies (12 atoms, 75 k-points, with a search for the band edges over many further k-points): 61 s on 16 vCPUs (AMD EPYC)."]}}